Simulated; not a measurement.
{"formula": "TiTe2", "space_group": "P-3m1", "property": "formation and cohesive energy", "units": {"formation energy": "eV per atom", "cohesive energy": "eV per atom"}, "notes": ["The measured volume is a single paper's, mostly at room temperature, and other papers' can differ from it by 1 or 2%.", "These energies are for 0 K, without zero-point motion, and without spin–orbit coupling unless their method names it.", "The starting structure is a measured one from the Crystallography Open Database, with 3 atoms in the primitive cell.", "A method without structure_from relaxed the crystal itself. Its time sums all of its runs on this crystal, with any search of magnetic orders. A method with structure_from starts from that ground state, whose runs its time leaves out, and so does one with relaxed_again_from, which then relaxes the crystal by its own method. Runs on elements and free atoms, which many crystals share, are mostly left out too. Machines differ, so like runs' times can differ severalfold. K-points are counted before symmetry."], "calculated": {"the local density approximation": [{"method": "LDA", "program": "our DFT code", "notes": ["Its PAW files were made for PBE, and in tests two programs' LDA formation energies typically differed by 0.01 eV per atom, and by 0.02 in oxides."], "values": {"formation energy": -0.722}, "volume_above_measured_percent": -8.1, "magnetic_order": "none", "vCPU_hours": 0.16, "longest_run": "Our DFT code, LDA single point (6 atoms, 288 k-points, spin-polarised, light settings): 16 s on 4 vCPUs (AMD EPYC)"}], "GGAs": [{"method": "AM05", "program": "VASP 6.6.1", "values": {"formation energy": -0.697}, "volume_above_measured_percent": -3.8, "magnetic_order": "none"}, {"method": "BLYP", "program": "our DFT code", "caution": "Some of these results are doubtful; see the notes after them.", "values": {"formation energy": -0.724}, "volume_above_measured_percent": 116.2, "magnetic_order": "none", "vCPU_hours": 0.22, "longest_run": "Our DFT code, BLYP relaxation, unconverged (3 atoms, 576 k-points, 30 steps): 48 s on 4 vCPUs (Intel Xeon)", "notes_on_the_results": {"notes": ["Its relaxation moved far from the starting structure, so its bonding may differ from the real crystal's.", "Its layers, chains or molecules are all but unbound in this functional, so its volume probably depends on where the relaxation stopped."]}}, {"method": "PBE", "program": "VASP 6.6.1", "values": {"formation energy": -0.697}, "volume_above_measured_percent": 6.4, "magnetic_order": "none"}, {"method": "PBE", "program": "our DFT code", "values": {"formation energy": -0.701}, "volume_above_measured_percent": 6.9, "magnetic_order": "none", "vCPU_hours": 0.15, "longest_run": "Our DFT code, PBE relaxation (3 atoms, 576 k-points, 7 steps): 15 s on 4 vCPUs (AMD EPYC)"}, {"method": "PBEsol", "program": "our DFT code", "values": {"formation energy": -0.714}, "volume_above_measured_percent": -5.1, "magnetic_order": "none", "vCPU_hours": 0.14, "longest_run": "Our DFT code, PBEsol relaxation (3 atoms, 576 k-points, 7 steps): 13 s on 4 vCPUs (AMD EPYC)"}, {"method": "PBEsol", "program": "VASP 6.6.1", "values": {"formation energy": -0.709}, "volume_above_measured_percent": -5.1, "magnetic_order": "none"}, {"method": "revPBE", "program": "our DFT code", "caution": "Some of these results are doubtful; see the notes after them.", "values": {"formation energy": -0.72}, "volume_above_measured_percent": 55.7, "magnetic_order": "none", "vCPU_hours": 0.17, "longest_run": "Our DFT code, revPBE relaxation (3 atoms, 576 k-points, 19 steps): 24 s on 4 vCPUs (Intel Xeon)", "notes_on_the_results": {"notes": ["Its relaxation moved far from the starting structure, so its bonding may differ from the real crystal's.", "Its layers, chains or molecules are all but unbound in this functional, so its volume probably depends on where the relaxation stopped."]}}, {"method": "RPBE", "program": "our DFT code", "caution": "Some of these results are doubtful; see the notes after them.", "values": {"formation energy": -0.707}, "volume_above_measured_percent": 43.8, "magnetic_order": "none", "vCPU_hours": 0.18, "longest_run": "Our DFT code, RPBE relaxation (3 atoms, 1,944 k-points, 5 steps): 35 s on 4 vCPUs (AMD EPYC)", "notes_on_the_results": {"notes": ["Its relaxation moved far from the starting structure, so its bonding may differ from the real crystal's.", "Its layers, chains or molecules are all but unbound in this functional, so its volume probably depends on where the relaxation stopped."]}}], "GGAs with dispersion forces": [{"method": "BEEF-vdW", "program": "VASP 6.6.1", "values": {"formation energy": -0.671}, "volume_above_measured_percent": 6.5, "magnetic_order": "none"}, {"method": "optB86b-vdW", "program": "VASP 6.6.1", "values": {"formation energy": -0.714}, "volume_above_measured_percent": -1.0, "magnetic_order": "none"}, {"method": "optB88-vdW", "program": "VASP 6.6.1", "values": {"formation energy": -0.723}, "volume_above_measured_percent": 2.7, "magnetic_order": "none"}, {"method": "PBE+D3", "program": "our DFT code", "values": {"formation energy": -0.696}, "volume_above_measured_percent": -5.9, "magnetic_order": "none", "vCPU_hours": 0.17, "longest_run": "Our DFT code, PBE+D3 single point with band energies (3 atoms, 648 k-points, bands at 333 k-points): 18 s on 4 vCPUs (AMD EPYC)"}, {"method": "rev-vdW-DF2", "program": "VASP 6.6.1", "values": {"formation energy": -0.711}, "volume_above_measured_percent": -0.8, "magnetic_order": "none"}, {"method": "revPBE+D3", "program": "our DFT code", "values": {"formation energy": -0.696}, "volume_above_measured_percent": -9.5, "magnetic_order": "none", "vCPU_hours": 0.13, "longest_run": "Our DFT code, revPBE+D3 single point with band energies (3 atoms, 756 k-points, bands at 375 k-points): 15 s on 4 vCPUs (AMD EPYC)"}, {"method": "rVV10", "program": "VASP 6.6.1", "values": {"formation energy": -0.637}, "volume_above_measured_percent": 5.3, "magnetic_order": "none"}, {"method": "vdW-DF-cx", "program": "VASP 6.6.1", "values": {"formation energy": -0.719}, "volume_above_measured_percent": -3.8, "magnetic_order": "none"}, {"method": "vdW-DF2", "program": "VASP 6.6.1", "values": {"formation energy": -0.659}, "volume_above_measured_percent": 17.8, "magnetic_order": "none"}, {"method": "vdW-DF3-opt2", "program": "VASP 6.6.1", "values": {"formation energy": -0.711}, "volume_above_measured_percent": -1.7, "magnetic_order": "none"}], "meta-GGAs": [{"method": "LAK", "program": "VASP 6.6.1", "values": {"formation energy": -0.695}, "volume_above_measured_percent": 14.8, "magnetic_order": "none", "notes_on_the_results": {"notes": ["Its formation energy is from ω-Ti (space group P6/mmm, ferrimagnetic in LAK, unlike the real metal; LAK puts this form 16 meV per atom lower than hcp Ti) and trigonal Te (space group P3_121)."]}}, {"method": "MS2", "program": "VASP 6.6.1", "values": {"formation energy": -0.75}, "volume_above_measured_percent": -0.5, "magnetic_order": "none"}, {"method": "OFR2", "program": "VASP 6.6.1", "notes": ["In our tests this functional took one or more elements, which it isn't run on, to energies that seem too low by over 0.1 eV per atom. A compound could do the same."], "values": {"formation energy": -0.785}, "volume_above_measured_percent": 0.2, "magnetic_order": "none"}, {"method": "revTPSS", "program": "VASP 6.6.1", "notes": ["In our tests this functional took one or more elements, which it isn't run on, to energies that seem too low by over 0.1 eV per atom. A compound could do the same."], "values": {"formation energy": -0.748}, "volume_above_measured_percent": -1.5, "magnetic_order": "none"}, {"method": "r²SCAN", "program": "our DFT code", "values": {"formation energy": -0.827, "cohesive energy": 3.9}, "volume_above_measured_percent": 7.7, "magnetic_order": "none", "vCPU_hours": 0.12, "longest_run": "Our DFT code, r²SCAN relaxation (3 atoms, 576 k-points, spin-polarised, 9 steps): 19 s on 4 vCPUs (AMD EPYC)"}, {"method": "r²SCAN", "program": "VASP 6.6.1", "values": {"formation energy": -0.827, "cohesive energy": 3.89}, "volume_above_measured_percent": 7.7, "magnetic_order": "none"}, {"method": "r²SCAN", "program": "ABINIT 10.8.3", "values": {"formation energy": -0.829}, "volume_above_measured_percent": 10.5, "magnetic_order": "none"}, {"method": "r²SCAN+D3", "program": "our DFT code", "values": {"formation energy": -0.819}, "volume_above_measured_percent": 1.1, "magnetic_order": "none", "vCPU_hours": 0.19, "longest_run": "Our DFT code, r²SCAN+D3 relaxation (3 atoms, 576 k-points, spin-polarised, 6 steps): 28 s on 4 vCPUs (AMD EPYC)"}, {"method": "r²SCAN+D4", "program": "our DFT code", "values": {"formation energy": -0.834}, "volume_above_measured_percent": 3.5, "magnetic_order": "none", "vCPU_hours": 0.1, "longest_run": "Our DFT code, r²SCAN+D4 relaxation (3 atoms, 576 k-points, spin-polarised, 8 steps): 25 s on 4 vCPUs (Intel Xeon 6975P-C)"}, {"method": "r²SCAN+rVV10", "program": "our DFT code", "values": {"formation energy": -0.831, "cohesive energy": 4.14}, "volume_above_measured_percent": 2.1, "magnetic_order": "none", "vCPU_hours": 0.21, "longest_run": "Our DFT code, r²SCAN+rVV10 single point with band energies (3 atoms, 648 k-points, bands at 320 k-points): 15 s on 4 vCPUs (AMD EPYC)", "notes_on_the_results": {"notes": ["Its formation energy is from ω-Ti (space group P6/mmm, lower in r²SCAN+rVV10 than its usual form) and trigonal Te (space group P3_121)."]}}, {"method": "r²SCAN-L", "program": "VASP 6.6.1", "notes": ["In our tests this functional took one or more elements, which it isn't run on, to energies that seem too low by over 0.1 eV per atom. A compound could do the same."], "values": {"formation energy": -0.795}, "volume_above_measured_percent": 8.2, "magnetic_order": "none"}, {"method": "SCAN", "program": "VASP 6.6.1", "values": {"formation energy": -0.751}, "volume_above_measured_percent": 5.2, "magnetic_order": "none", "notes_on_the_results": {"notes": ["Its formation energy is from ω-Ti (space group P6/mmm, ferrimagnetic in SCAN, unlike the real metal; SCAN puts this form 27 meV per atom lower than hcp Ti) and trigonal Te (space group P3_121)."]}}, {"method": "r²SCAN+rVV10, corrected for spin–orbit coupling", "program": "our DFT code", "structure_from": "r²SCAN+rVV10", "spin_orbit_shift_from": {"formation energy": "r²SCAN+rVV10+SOC in our DFT code"}, "values": {"formation energy": -0.828}, "vCPU_hours": 0.049, "longest_run": "Our DFT code, r²SCAN+rVV10+SOC single point with density of states (3 atoms, 2,025 k-points): 11 s on 16 vCPUs (AMD EPYC)", "notes_on_the_results": {"notes": ["Its formation energy is from ω-Ti (space group P6/mmm, lower in r²SCAN+rVV10 than its usual form) and trigonal Te (space group P3_121)."]}}, {"method": "r²SCAN, corrected for spin–orbit coupling", "program": "our DFT code", "structure_from": "r²SCAN", "spin_orbit_shift_from": {"formation energy": "r²SCAN+SOC in our DFT code"}, "values": {"formation energy": -0.823}, "vCPU_hours": 0.044, "longest_run": "Our DFT code, r²SCAN+SOC single point with density of states (3 atoms, 1,944 k-points): 10 s on 16 vCPUs (AMD EPYC)"}], "hybrid functionals": [{"method": "HSE06", "program": "our DFT code", "values": {"formation energy": -0.831}, "volume_above_measured_percent": 9.0, "magnetic_order": "none", "vCPU_hours": 2.8, "longest_run": "Our DFT code, HSE06 relaxation (3 atoms, 320 k-points, 7 steps): 4.1 min on 16 vCPUs (AMD EPYC)", "notes_on_the_results": {"notes": ["Its formation energy is from ω-Ti (space group P6/mmm, ferrimagnetic in the lowest state that our search found in HSE06, unlike the real metal; HSE06 puts this form 38 meV per atom lower than hcp Ti) and trigonal Te (space group P3_121)."]}}, {"method": "HSE06+D3", "program": "our DFT code", "values": {"formation energy": -0.82}, "volume_above_measured_percent": -8.5, "magnetic_order": "none", "vCPU_hours": 2.1, "longest_run": "Our DFT code, HSE06+D3 relaxation (3 atoms, 320 k-points, 7 steps): 3.0 min on 16 vCPUs (AMD EPYC)", "notes_on_the_results": {"notes": ["Its formation energy is from ω-Ti (space group P6/mmm, ferrimagnetic in the lowest state that our search found in HSE06+D3, unlike the real metal; HSE06+D3 puts this form 37 meV per atom lower than hcp Ti) and trigonal Te (space group P3_121)."]}}, {"method": "HSEsol", "program": "our DFT code", "values": {"formation energy": -0.837}, "volume_above_measured_percent": -2.2, "magnetic_order": "none", "vCPU_hours": 3.4, "longest_run": "Our DFT code, HSEsol relaxation (3 atoms, 320 k-points, 10 steps): 4.2 min on 16 vCPUs (AMD EPYC)", "notes_on_the_results": {"notes": ["Its formation energy is from ω-Ti (space group P6/mmm, ferrimagnetic in the lowest state that our search found in HSEsol, unlike the real metal; HSEsol puts this form 27 meV per atom lower than hcp Ti) and trigonal Te (space group P3_121)."]}}, {"method": "r²SCAN0", "program": "our DFT code", "values": {"formation energy": -0.885}, "volume_above_measured_percent": 8.3, "magnetic_order": "none", "vCPU_hours": 15, "longest_run": "Our DFT code, r²SCAN0 relaxation (3 atoms, 320 k-points, spin-polarised, 6 steps): 12 min on 16 vCPUs (Intel Xeon)", "notes_on_the_results": {"notes": ["Its formation energy is from ω-Ti (space group P6/mmm, ferrimagnetic in the lowest state that our search found in r²SCAN0, unlike the real metal; r²SCAN0 puts this form 99 meV per atom lower than hcp Ti) and trigonal Te (space group P3_121)."]}}, {"method": "HSE06, corrected for spin–orbit coupling", "program": "our DFT code", "structure_from": "HSE06", "spin_orbit_shift_from": {"formation energy": "r²SCAN+SOC in our DFT code"}, "values": {"formation energy": -0.827}, "vCPU_hours": 0.04, "longest_run": "Our DFT code, r²SCAN+SOC single point with density of states (3 atoms, 1,800 k-points): 9 s on 16 vCPUs (Intel Xeon)", "notes_on_the_results": {"notes": ["Its formation energy is from ω-Ti (space group P6/mmm, ferrimagnetic in the lowest state that our search found in HSE06, unlike the real metal; HSE06 puts this form 38 meV per atom lower than hcp Ti) and trigonal Te (space group P3_121)."]}}]}, "notes_on_the_results": {"notes_on_several_methods": [{"methods": ["r²SCAN", "r²SCAN, corrected for spin–orbit coupling"], "note": "Its formation energy is from ω-Ti (space group P6/mmm, lower in r²SCAN than its usual form) and trigonal Te (space group P3_121)."}]}}